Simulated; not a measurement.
{"formula": "Ba2CuZn2", "space_group": "C2/m", "property": "optical response and colour of a metal", "method": {"name": "r²SCAN", "program": "dft", "known_error": "In our tests on 21 metals, its reflectance near 633 nm missed the measured one by 4 percentage points in the median, but by 19 to 28 in copper, TiN and AuAl₂, and in an earlier test by 38 in VN."}, "notes": ["The spectrum is that of independent particles, without local fields or spin–orbit coupling. The free electrons' damping isn't calculated, but taken as 0.1 eV. The transitions between bands are smeared by 0.1 eV, and their lifetimes, which would smooth peaks and dips, are left out.", "A reflectance is a flat surface's at normal incidence, and the colour is that of its mirror reflection in daylight. They and ε are means over polarisations. The film is free-standing and has that mean ε, and the sunlight is AM1.5G. The sphere is far smaller than the wavelength, and a value for a range is a mean over photon energy. The dip is the lowest clear local minimum from 390 to 750 nm, and its place is only rough.", "r²SCAN puts the filled d bands of Cu too high, so any transitions from them begin too low, in a true metal by some tenths of an eV.", "The lowest plasmon is taken as the first energy at which ε₁ rises through zero with an ε₂ under 2, or under 5 if that zero is sharp. The strongest peak of energy loss can lie far higher."], "values": {"unscreened_plasma_energy_of_free_electrons_eV": 2.82, "least_unscreened_plasma_energy_over_polarisations_eV": 2.31, "polarisation_of_plasmon_and_onset": "in the direction in which the crystal conducts best", "lowest_plasmon_eV": 7.62, "interband_onset_eV": null, "reflectance_percent": {"450 nm": 52, "550 nm": 63, "633 nm": 68, "650 nm": 69}, "permittivity_at_633_nm": {"ε1": -10, "ε2": 9.5}, "dip_in_reflectance": {"wavelength_nm": 400, "reflectance_percent": 43}, "interband_ε2": {"0.5 eV": 79, "0.75 eV": 53, "1 eV": 39, "1.25 eV": 27, "1.5 eV": 19, "2 eV": 8.9, "3 eV": 5.2, "5 eV": 3.3}, "plasmonic_quality_−ε1/ε2_at_633_nm": 1.1, "colour_CIELAB": {"L*": 84, "a*": 0, "b*": 10, "C*": 10}, "sunlight_absorbed_by_an_opaque_piece_percent": 33, "daylight_through_a_10_nm_film_percent": 45, "width_of_hyperbolic_range_eV": 0.0, "absorption_of_a_small_sphere_in_water_um2_per_um3": {"400 to 700 nm": 37, "700 to 1350 nm": 5.3}, "mean_interband_ε2_from_800_to_2500_nm": 41}, "structure": {"cell": {"a": 12.077, "b": 4.429, "c": 12.216, "beta": 113.12}, "sites": [["Ba", "4i", 0.0909, 0, 0.393], ["Ba", "4i", 0.3015, 0, 0.8614], ["Cu", "4i", 0.4278, 0, 0.1782], ["Zn", "4i", 0.04, 0, 0.9093], ["Zn", "4i", 0.3766, 0, 0.3653]], "relaxed_in": "r²SCAN", "starting_structure": "a guess, made by putting other elements into a known structure and scaling its cell"}, "ground_state": {"method": "r²SCAN", "program": "dft", "energy_above_hull_meV_per_atom": 51, "magnetic_order": "none"}, "notes_on_the_results": {"notes": ["The free electrons' plasma energy is 2.82 eV (3.1 along b, 3.0 at 38° from c and 2.3 at 15° from a). The plasmon is given for light polarised in the direction in which the crystal conducts best. With the transitions between bands, the lowest plasmon lies at 7.62 eV, where that polarisation's ε₁ rises through zero and ε₂, with the free electrons' part, is 1.5.", "Up to 8 eV, the mean ε₂ of the transitions between bands has a local peak of 5.6 at 3.2 eV. For light polarised in the direction in which the crystal conducts best, the ε₂ of the transitions between bands is already over 1 at 0.3 eV, the lowest energy that is looked at, so no onset is given. A clear window, in which it stays under 1 just above the plasmon, is looked for only where the plasmon lies under 5 eV.", "At 633 nm, by axis, ε is −14 + 12i along b, −11 + 9.3i at 23° from c and −5.7 + 7.0i at 46° from a. Depending on the polarisation, the reflectance runs from 59 to 74%, a contrast of 15 points.", "The absorption of a small sphere of it in water has no strong, clear peak between 0.5 and 5 eV, but rises to 103 μm² per μm³ by 5 eV. The sphere's plasmon needs ε₁ near −3.5 and a small ε₂.", "From 4.19 eV to 4.81 eV, ε₁ is negative for one polarisation and positive for another, and that is the widest of several such stretches. But to count as hyperbolic it has to be larger in size than ε₂ in both, and no such range is 0.05 eV wide. Within that stretch it comes nearest at 4.68 eV, where ε is −1.8 + 2.9i at 8° from c and 0.42 + 4.3i nearly perpendicular to the bc plane."]}, "run_times": {"this_property": ["r²SCAN single point with independent-particle optics (10 atoms, 240 k-points, 167 bands, k·p interpolation between the k-points): 57 s on 16 vCPUs (AMD EPYC)."]}}